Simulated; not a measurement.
{"formula": "Ga4As3P", "space_group": "P-43m", "property": "point defect", "of": {"defect": "P on As's site"}, "method": {"name": "HSE06 supercell at one k-point, with the atoms held where r²SCAN left them after a search in PBEsol, and corrected for its size", "program": "VASP 6.6.1, with our DFT code for the band gap and the permittivities, and pydefect 0.10.1 for the correction", "known_error": "This sort of defect wasn't checked systematically, but donors' levels deeper than 0.1 eV were 0.3 eV from measured ones on average, and anion vacancies' 0.5 eV."}, "notes": ["VASP then ran HSE06 on one of the defect's structures and on the perfect cell, with the atoms held. Those are the states that were stable in r²SCAN or might become so, and the hybrid hasn't tested any other charge. The valence-band top is the perfect cell's highest level, moved by r²SCAN's step from its k-point to the true top, and the gap of 1.7 eV is HSE06's by our DFT code.", "An electron that might trap itself beside it wasn't sought. Only the nearest neighbours are listed, so longer bonds may be left out.", "The remaining notes are on the crystal's structure and ground state.", "The gap in r²SCAN is typically 20 to 30% too narrow, by our tests."], "values": {"host_band_gap_eV": 1.67, "stable_charges": [0], "transition_levels": []}, "structure": {"cell": {"a": 5.611}, "sites": [["Ga", "4e", 0.2457, 0.2457, 0.2457], ["As", "3c", 0, 0.5, 0.5], ["P", "1a", 0, 0, 0]], "relaxed_in": "r²SCAN", "starting_structure": "an ordered model of a disordered alloy, made by putting other elements into a structure from the Materials Project or the Crystallography Open Database and relaxing it with the learned potential PET-OMat"}, "ground_state": {"method": "r²SCAN", "program": "our DFT code", "energy_above_hull_meV_per_atom": 5, "magnetic_order": "none"}, "notes_on_the_results": {"notes": ["Charges from +2 to −2 were calculated, in a supercell of 48 atoms whose images lie 9.7 Å apart. There, at one mean-value k-point, away from Γ, VASP relaxed 13 defect structures with PBEsol, and then, with r²SCAN, the best at each charge that the defect held. A relaxation stops, often at its first step in the second functional, once it is predicted to gain under 4 meV more in the first or 8 meV in the second, and that gain is counted. One that runs out of steps may have up to 50 meV left. The size correction (after Kumagai and Oba) uses a static permittivity of 12.9.", "The defect is neutral at every Fermi level, with no level found in the gap. No positive state was found to be stable in the gap. No negative state was found to be stable in the gap.", "Counting from the valence-band top, the study from r²SCAN's energies, in the same gap, has no level in the gap.", "At a charge of 0, it has 4 Ga at 2.38 Å, where As had 4 Ga at 2.44 Å."]}, "run_times": {"this_property": ["Our DFT code, r²SCAN single point (8 atoms, 54 k-points): 6 s on 4 vCPUs (AMD EPYC).", "Our DFT code, HSE06 single point with band energies (8 atoms, 5×5×5 k-mesh, bands at 2 k-points): 35 s on 16 vCPUs (AMD EPYC).", "Our DFT code, r²SCAN single point with band energies (8 atoms, 5×5×5 k-mesh, bands at 4 k-points): 7 s on 4 vCPUs (AMD EPYC).", "Our DFT code, r²SCAN DFPT Γ-point phonons, permittivity and Born charges with their ground state (8 atoms, 128 k-points, 432-point k-mesh for the density and further k-points of its own for the field's response): 66 s on 16 vCPUs (AMD EPYC).", "pydefect, finite-size charge corrections, 13 runs: 2 s each on 4 vCPUs, summing to 26 s.", "Its runs, timed or not, include those on the perfect crystal, and the semilocal search for the defect's structures."]}}